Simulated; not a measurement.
{"formula": "InTe5", "space_group": "Cm", "property": "Bader charges", "method": {"name": "r²SCAN+rVV10, with Bader's analysis of the density", "program": "our DFT code", "known_error": "In our tests on over 100 crystals, our DFT code's and VASP's mean charges of an element differed by 0.01 e in the median, and by about 0.3 e at most, in perchlorates, where our DFT code's match a calculation with all the electrons."}, "notes": ["Sites are numbered by element in the order of the structure's list, and are given only where an element's atoms differ by 0.05 e or more.", "A Bader charge is not an oxidation state: in a salt it's usually smaller, and in an alloy it also counts how the atoms share the space.", "Our own script averages the atoms' charges, and gives any maximum of the density on a bond between two like atoms of a non-metal or metalloid to those atoms.", "Electrons between the atoms, as in an electride, count as an atom's unless the density has a maximum there.", "The values leave out spin–orbit coupling."], "caution": "The crystal's structure or ground state is in some doubt; see the notes after the results.", "values": {"mean_charges_e": {"In": 0.76, "Te": -0.15}, "charges_of_unlike_sites_e": {"Te1": 0.16, "Te2": -0.41, "Te3": -0.04, "Te4": -0.4, "Te5": -0.05}, "mean_basin_volumes_Å3": {"In": 21.1, "Te": 33.3}}, "structure": {"cell": {"a": 7.646, "b": 4.275, "c": 11.483, "beta": 91.01}, "sites": [["In", "2a", 0, 0, 0], ["Te", "2a", 0.0676, 0, 0.4991], ["Te", "2a", 0.3209, 0, 0.8567], ["Te", "2a", 0.3675, 0, 0.3366], ["Te", "2a", 0.6576, 0, 0.1462], ["Te", "2a", 0.7026, 0, 0.6614]], "relaxed_in": "r²SCAN+rVV10", "starting_structure": "a calculated one from the Alexandria database"}, "ground_state": {"method": "r²SCAN+rVV10", "program": "our DFT code", "energy_above_hull_meV_per_atom": 97, "magnetic_order": "none"}, "notes_on_the_results": {"notes": ["The remaining notes are on the crystal's structure and ground state.", "The crystal's relaxation moved far from the starting structure."]}, "run_times": {"this_property": ["Our DFT code, r²SCAN+rVV10 single point with Bader charges (6 atoms, 576 k-points): 19 s on 16 vCPUs (AMD EPYC)."]}}